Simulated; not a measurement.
{"material": "amorphous Al₈₅W₁₅ oxide", "family": "optical oxide films and glasses", "design": {"base": "Al", "second": "W", "second_percent": 15, "third": null, "third_percent": 0, "fourth": null, "fourth_percent": 0}, "nominal_atomic_percent": {"Al": 31.19, "O": 63.3, "W": 5.5}, "method": "One cell of this glass, which learned potentials quenched from the melt and DFT then relaxed. One cell's values scatter about the glass's. Springs kept the hot anions from pairing. So fast a quench leaves more disorder than a real glass has, and the composition may really crystallise or unmix. VASP then calculated the cells in r²SCAN+rVV10 at one k-point, without spin. A cell counts as relaxed if no force is over 0.15 eV/Å. A learned potential proposes how the ions follow a strain or a field, and directions in which it slides are pinned. That can leave one cell's modulus a fifth too high. The moduli are Voigt's averages, an upper bound. Neighbours are counted within 1.32 times the cation's usual distance to its three nearest anions, and their means are over the cations. The mean bond length averages each kind of bond's median. The formation energy is from the elements' crystals and molecules, whose runs had their own cutoff and k-meshes, with no correction. The electrons' responses are plain r²SCAN's. The spectrum is of independent electrons on a finer mesh, with the empty bands raised by HSE06's shift. Tauc's line is fitted where α is 30,000 to 200,000 per cm, and no gap is given where it ends well below the cells' lowest transitions. The index is at 633 nm, from ε∞ in a finite field, with that spectrum's dispersion.", "check_against_measurements": {"summary": "Against measurements on dense films and bulk glasses of oxides and oxynitrides, this method's mean error, and its root-mean-square error in a change, were: density 1% low and 5% (45 cases); Young's modulus 18% low and 21% (29 cases); index 1% high and 3% (34 cases); dielectric constant κ 3% low and 37% (76 cases); Tauc gap 13% low and 23% (31 cases, and 1 with no value). Over amorphous materials of all sorts, they were 1% high and 2% for 50 bond lengths, and 1% high and 13% for 53 coordination numbers. No formation energy or thermal conductivity was compared.", "properties": {"density": {"bar": "met", "least_change_taken_as_resolved": "12%"}, "Young's modulus": {"bar": "missed, with an error in a change of 21% (23% among films), against a bar of 11% and 64% for predicting no change", "least_change_taken_as_resolved": "26%"}, "refractive index": {"bar": "missed, with an error in a change of 4.1% among films, against a bar of 3.5% and 19% for predicting no change", "least_change_taken_as_resolved": "7%"}, "dielectric constant κ": {"bar": "missed, with an error in a change of 37% (45% among films), against a bar of 15% and 90% for predicting no change", "least_change_taken_as_resolved": "57%"}, "Tauc gap": {"bar": "missed, with an error in a change of 23%, against a bar of 9% and 39% for predicting no change", "least_change_taken_as_resolved": "26%"}, "mean bond length": {"bar": "missed, with an error in a change of 2.7% among films, against a bar of 2% and 22% for predicting no change", "least_change_taken_as_resolved": "4%"}, "mean coordination number": {"bar": "missed, with an error in a change of 13% (15% among films), against a bar of 10% and 69% for predicting no change", "least_change_taken_as_resolved": "17%"}}}, "atoms_in_the_cell": {"Al": 32, "O": 66, "W": 6}, "density_g_per_cm3": 3.921, "youngs_modulus_gpa": 107.272, "mean_coordination": 4.474, "mean_bond_length_angstrom": 1.799, "formation_energy_ev_per_atom": -3.001, "static_dielectric_constant": 7.244, "refractive_index": 1.717, "tauc_gap_ev": 4.631, "bulk_modulus_gpa": 82.395, "shear_modulus_gpa": 41.805, "electronic_dielectric_constant": 2.873, "hse06_gap_between_levels_at_gamma_ev": 4.226, "failures": [], "structure_from_the_learned_potential": {"cubic_cell_side_angstrom": 10.896, "positions_angstrom": {"Al": [[0.405, 4.158, 10.267], [0.995, 9.422, 10.338], [7.292, 1.629, 0.152], [2.083, 1.382, 9.659], [4.239, 0.052, 10.592], [8.159, 9.617, 6.951], [2.81, 6.607, 3.647], [5.675, 10.675, 2.037], [8.518, 1.545, 3.047], [7.908, 8.219, 9.942], [9.403, 8.509, 1.466], [5.002, 5.235, 4.611], [5.02, 2.983, 9.454], [1.069, 2.676, 1.642], [10.57, 5.894, 3.186], [9.151, 0.14, 8.931], [10.314, 0.596, 0.61], [0.26, 9.305, 7.79], [0.417, 6.173, 5.759], [1.216, 2.647, 7.449], [2.768, 8.162, 6.354], [1.024, 6.772, 0.985], [1.843, 3.825, 4.482], [9.102, 1.87, 6.269], [8.363, 5.246, 9.972], [9.643, 8.608, 4.847], [2.834, 0.062, 6.394], [2.59, 9.434, 1.874], [7.499, 9.59, 3.64], [3.935, 2.859, 6.514], [4.472, 8.65, 4.169], [10.729, 6.483, 9.042]], "O": [[0.489, 8.2, 9.153], [4.981, 3.407, 5.105], [4.767, 9.98, 9.137], [9.86, 4.593, 9.418], [8.004, 2.562, 1.56], [2.278, 3.399, 6.183], [7.624, 5.123, 0.72], [1.641, 0.744, 5.238], [4.209, 1.221, 5.879], [4.394, 4.5, 10.277], [6.691, 0.506, 5.325], [1.248, 2.494, 3.407], [9.527, 1.394, 4.573], [0.929, 1.459, 0.302], [8.578, 5.57, 6.48], [2.329, 1.224, 7.769], [2.7, 3.358, 1.353], [6.394, 5.232, 3.422], [7.173, 2.672, 3.795], [10.254, 7.012, 4.585], [3.855, 1.722, 10.059], [5.536, 3.603, 1.75], [4.89, 3.362, 7.8], [4.496, 6.938, 4.479], [7.455, 0.17, 2.674], [8.22, 9.517, 8.811], [8.633, 0.463, 7.266], [10.491, 9.738, 0.6], [10.523, 2.478, 6.95], [0.423, 4.822, 4.595], [1.988, 6.993, 5.334], [9.858, 8.888, 6.712], [7.683, 2.963, 6.485], [9.049, 4.826, 2.998], [6.235, 7.587, 9.515], [1.368, 3.063, 9.2], [5.806, 9.295, 3.254], [8.882, 0.95, 10.476], [8.956, 8.788, 3.112], [4.924, 1.036, 3.148], [3.016, 8.407, 3.188], [4.083, 10.14, 1.288], [0.364, 6.166, 7.44], [3.263, 4.827, 4.011], [6.644, 2.678, 9.905], [10.128, 1.113, 2.277], [6.38, 8.938, 7.074], [5.874, 5.504, 6.172], [3.834, 7.59, 7.69], [7.117, 5.028, 8.756], [8.999, 6.893, 9.636], [1.408, 6.163, 2.597], [10.803, 9.907, 4.424], [1.776, 8.367, 0.714], [3.799, 9.453, 5.616], [1.573, 10.759, 2.589], [0.048, 3.899, 1.051], [10.24, 6.958, 1.598], [0.997, 5.874, 10.358], [1.808, 9.5, 7.005], [2.4, 10.533, 10.155], [3.896, 6.085, 1.712], [10.874, 10.662, 8.953], [7.998, 9.212, 5.246], [6.001, 0.433, 0.417], [7.897, 8.669, 0.665]], "W": [[4.096, 4.44, 1.128], [7.489, 4.305, 2.326], [5.257, 8.482, 8.336], [7.229, 4.662, 6.996], [0.504, 0.579, 3.878], [5.71, 1.718, 4.584]]}}, "structure_relaxed_by_dft": {"cubic_cell_side_angstrom": 10.858, "positions_angstrom": {"Al": [[0.385, 4.135, 10.233], [1.003, 9.379, 10.281], [7.288, 1.632, 0.15], [2.09, 1.386, 9.628], [4.246, 0.059, 10.535], [8.104, 9.589, 6.902], [2.81, 6.587, 3.611], [5.658, 10.634, 2.017], [8.5, 1.533, 3.039], [7.852, 8.197, 9.91], [9.38, 8.462, 1.435], [4.977, 5.222, 4.609], [5.024, 2.993, 9.432], [1.086, 2.666, 1.635], [10.538, 5.852, 3.155], [9.111, 0.138, 8.89], [10.293, 0.582, 0.597], [0.242, 9.253, 7.752], [0.409, 6.13, 5.727], [1.221, 2.655, 7.433], [2.749, 8.119, 6.335], [1.023, 6.732, 0.961], [1.849, 3.801, 4.464], [9.072, 1.885, 6.255], [8.304, 5.226, 9.962], [9.602, 8.56, 4.822], [2.825, 0.058, 6.387], [2.586, 9.397, 1.843], [7.481, 9.502, 3.568], [3.928, 2.851, 6.499], [4.457, 8.624, 4.158], [10.664, 6.445, 9.002]], "O": [[0.472, 8.154, 9.113], [4.965, 3.396, 5.087], [4.765, 9.989, 9.048], [9.791, 4.561, 9.395], [7.99, 2.551, 1.558], [2.279, 3.406, 6.169], [7.58, 5.125, 0.745], [1.628, 0.742, 5.235], [4.186, 1.217, 5.861], [4.407, 4.503, 10.249], [6.642, 0.509, 5.377], [1.251, 2.471, 3.398], [9.516, 1.409, 4.563], [0.941, 1.455, 0.299], [8.504, 5.637, 6.498], [2.325, 1.23, 7.749], [2.697, 3.371, 1.365], [6.386, 5.234, 3.452], [7.167, 2.669, 3.789], [10.21, 6.965, 4.558], [3.856, 1.736, 10.031], [5.533, 3.583, 1.773], [4.903, 3.349, 7.773], [4.473, 6.92, 4.468], [7.428, 0.164, 2.68], [8.161, 9.489, 8.773], [8.604, 0.469, 7.228], [10.463, 9.688, 0.59], [10.489, 2.484, 6.949], [0.426, 4.785, 4.564], [1.973, 6.955, 5.307], [9.797, 8.836, 6.684], [7.677, 2.996, 6.462], [9.033, 4.786, 3.007], [6.178, 7.575, 9.507], [1.37, 3.063, 9.178], [5.782, 9.237, 3.213], [8.862, 0.943, 10.438], [8.951, 8.727, 3.081], [4.904, 1.023, 3.13], [2.997, 8.392, 3.18], [4.081, 10.094, 1.26], [0.341, 6.105, 7.406], [3.257, 4.804, 3.981], [6.651, 2.69, 9.867], [10.098, 1.083, 2.268], [6.362, 8.862, 7.011], [5.799, 5.511, 6.185], [3.793, 7.544, 7.681], [7.044, 5.043, 8.757], [8.947, 6.873, 9.606], [1.409, 6.143, 2.574], [10.761, 9.858, 4.408], [1.782, 8.319, 0.693], [3.797, 9.417, 5.617], [1.584, 10.717, 2.572], [0.051, 3.888, 1.064], [10.201, 6.909, 1.562], [0.986, 5.839, 10.301], [1.789, 9.461, 6.976], [2.403, 10.494, 10.116], [3.908, 6.099, 1.731], [10.829, 10.607, 8.92], [7.964, 9.199, 5.192], [5.994, 0.444, 0.404], [7.853, 8.656, 0.673]], "W": [[4.1, 4.449, 1.144], [7.459, 4.283, 2.349], [5.228, 8.453, 8.287], [7.173, 4.678, 6.997], [0.504, 0.568, 3.86], [5.696, 1.707, 4.574]]}}, "run_times": ["melt and quench on the learned potential PET-MAD-S 1.6 (with VASP's single points, to correct its pressure), 6 runs (100 to 104 atoms): 6,875 to 7,283 s each on 4 vCPUs (AMD EPYC).", "r²SCAN+rVV10 relaxation in VASP, 6 runs (100 to 104 atoms): 207 to 759 s each on 16 vCPUs (AMD EPYC, Intel Xeon).", "r²SCAN response to a field in VASP, 4 runs (100 to 104 atoms): 870 to 2,086 s each on 16 vCPUs (AMD EPYC, Intel Xeon).", "r²SCAN+rVV10 force constants in VASP, 4 runs (100 to 104 atoms): 592 to 766 s each on 16 vCPUs (AMD EPYC).", "r²SCAN+rVV10 elastic constants in VASP, 6 runs (100 to 104 atoms): 664 to 1,507 s each on 16 vCPUs (AMD EPYC, Intel Xeon).", "HSE06 levels in VASP, 4 runs (100 to 104 atoms): 101 to 152 s each on 16 vCPUs (AMD EPYC, Intel Xeon).", "r²SCAN optical spectrum in VASP, 4 runs (100 to 104 atoms): 447 to 815 s each on 16 vCPUs (AMD EPYC)."]}